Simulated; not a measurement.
{"formula": "HfTaFe2", "space_group": "P4/mmm", "property": "orbital make-up of the electronic states", "method": {"name": "r²SCAN, with Löwdin's projections of the states", "program": "our DFT code", "known_error": "In our tests on 61 crystals, our DFT code and VASP agreed within 0.05 eV on a centre and 1 point on a share nine times in ten, but another choice of orbitals often changes a share by 10 to 60% of itself, and typically moves a centre by 0.1 eV, or by 0.3 for an early metal's d and 0.7 for a metal's p."}, "notes": ["Our DFT code projects the states on free atoms' orbitals, made orthogonal by Löwdin's method, and our own script averages over energy, so counts and shares are approximate.", "A shell's centre is the mean energy of the middle 80% of its filled states, over all its element's atoms, and its marks are the means around their 10% and 90% points. Its count includes its share of the bonds, so a formally empty shell has one too.", "Energies are from the Fermi level, and states are counted down to −12 eV, or −17 for Hf 5d and Ta 5d. A shell may have gaps between its marks, so its centre is a mean and needn't be a level. Weight in a distant band can pull a mark far out, and the centre too.", "Densities of states are of both spins, and are converged to about 5%, except beside narrow peaks and in dips. Those at the Fermi level are averaged over about 0.1 eV, so beside a steep edge they take in its tail.", "The rest of the states lies in shells that aren't named, such as most elements' outer s, or in no orbital, as between the atoms. Most metals' empty p shells aren't projected on, so their neighbours' counts and shares take in part of that weight.", "These states are calculated without spin–orbit coupling, which would split Hf 5d and Ta 5d.", "The remaining notes are on the crystal's structure and ground state.", "r²SCAN puts the magnetic metals Cr, Fe and Co too low in energy beside many of their compounds, so one that has been made can seem unstable, most of all where that element is among its competing phases.", "r²SCAN can give a metal moments that are too large, or that the real one lacks, and can choose the wrong order."], "values": {"filled_shells": {"Hf 5d": {"electrons_per_atom": 3.2, "centre_eV": -2.68, "lower_mark_eV": -4.6, "upper_mark_eV": -1.0}, "Ta 5d": {"electrons_per_atom": 4.0, "centre_eV": -2.69, "lower_mark_eV": -4.5, "upper_mark_eV": -1.0}, "Fe 3d": {"electrons_per_atom": 6.9, "centre_eV": -2.01, "lower_mark_eV": -3.7, "upper_mark_eV": -0.8}}, "states_at_the_fermi_level_per_eV_per_atom": 0.56, "mean_states_per_eV_per_atom_in_ranges_from_the_fermi_level": {"−1.5 to 0 eV": 1.06, "−0.3 to 0 eV": 0.49, "0 to 0.3 eV": 0.75, "0 to 1.5 eV": 0.71}, "shares_at_the_fermi_level_percent": {"Fe 3d": 41, "Ta 5d": 27, "Hf 5d": 16, "the rest": 17}, "states_at_the_fermi_level_per_eV_per_atom_of_its_element": {"Hf 5d": 0.35, "Ta 5d": 0.6, "Fe 3d": 0.46}}, "structure": {"cell": {"a": 4.415, "c": 3.047}, "sites": [["Hf", "1a", 0, 0, 0], ["Ta", "1c", 0.5, 0.5, 0], ["Fe", "2e", 0, 0.5, 0.5]], "relaxed_in": "r²SCAN", "starting_structure": "a calculated one from the Alexandria database"}, "ground_state": {"method": "r²SCAN", "program": "our DFT code", "energy_above_hull_meV_per_atom": 118, "magnetic_order": "antiferromagnetic"}, "notes_on_the_results": {"notes": ["Within 1.5 eV of the Fermi level the density of states, per eV and atom and averaged over about 0.1 eV, is highest (2.13) at the lower end of that range. Within 1.5 eV of the Fermi level it is lowest (0.41) at −0.40 eV."]}, "run_times": {"this_property": ["Our DFT code, r²SCAN single point with density of states (8 atoms, 384 k-points, 2,475-point k-mesh for the density of states, spin-polarised): 38 s on 16 vCPUs (Intel Xeon)."]}}